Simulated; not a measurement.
{"formula": "Li2O2", "space_group": "P-62m", "property": "point defect", "of": {"defect": "interstitial H"}, "method": {"name": "HSE06 supercell at one k-point, with the atoms held where r²SCAN left them after a search in PBEsol, and corrected for its size", "program": "VASP 6.6.1, with our DFT code for the band gap and the permittivities, and pydefect 0.10.1 for the correction", "known_error": "Hydrogen's levels were 0.09 eV from measured ones on average in eight semiconductors, though in wide gaps it came out deep where a shallow state is also seen; it binds localised holes less deeply than our study in r²SCAN, by up to 2 eV in the widest gaps."}, "notes": ["Charges from +1 to −1 were calculated, in a supercell of 96 atoms whose images lie 9.5 Å apart. There, at one mean-value k-point, away from Γ, VASP relaxed 13 defect structures with PBEsol, and then, with r²SCAN, the best at each charge that the defect held. A relaxation stops, often at its first step in the second functional, once it is predicted to gain under 4 meV more in the first or 8 meV in the second, and that gain is counted. One that runs out of steps may have up to 50 meV left. The size correction (after Kumagai and Oba) uses a static permittivity of 6.8 to 11.5 by axis.", "Only its likeliest places were calculated, so a lower one may have been missed. Only the nearest neighbours are listed, so longer bonds may be left out.", "The remaining notes are on the crystal's structure and ground state.", "The gap in r²SCAN is typically 20 to 30% too narrow, by our tests."], "caution": "Some of these results are doubtful; see the notes after them.", "structure": {"cell": {"a": 5.306, "c": 3.953}, "sites": [["Li", "3f", 0.311, 0, 0], ["Li", "3g", 0.6449, 0, 0.5], ["O", "2e", 0, 0, 0.3097], ["O", "4h", "1/3", "2/3", 0.1917]], "relaxed_in": "r²SCAN", "starting_structure": "a guess, made by putting other elements into another crystal's structure, and relaxing or resizing it with learned potentials"}, "values": {"host_band_gap_eV": 4.23, "stable_charges": [1, -1], "further_charges_may_be_stable": true, "transition_levels": [{"charges": "+1/-1", "above_valence_band_eV": 0.71, "below_conduction_band_eV": 3.52}]}, "ground_state": {"method": "r²SCAN", "program": "our DFT code", "energy_above_hull_meV_per_atom": 14, "magnetic_order": "none"}, "notes_on_the_results": {"notes": ["VASP then ran HSE06 on three of the defect's structures and on the perfect cell, with the atoms held. Those are the states that were stable in r²SCAN or might become so, and the hybrid hasn't tested any other charge. The valence-band top is the perfect cell's highest level, moved by r²SCAN's step from its k-point to the true top, and the gap of 4.2 eV is HSE06's by our DFT code.", "As the Fermi level rises through the gap, the defect's charge goes from +1 to −1. (+1/−1) lies 0.71 eV above the valence-band top and 3.52 eV below the conduction-band bottom. It takes more than one electron at once, but there the charge 0 lies 0.02 eV higher, so near that a negative U isn't shown.", "Counting from the valence-band top, the study from r²SCAN's energies, in the same gap, has (0/−1) at 1.55 eV. That study's energy at a charge of 0 isn't plain r²SCAN's, whose self-interaction tends to spread a carrier. The trapped hole's energy is taken from its orbital, as calculated in the same structure without that carrier.", "At a charge of +1, it has 1 O at 1.02 Å. At a charge of −1, it has 2 O at 1.16 Å.", "At a charge of −1, HSE06 leaves a force of 1.8 eV/Å, net of any in the perfect cell, on an atom, so that state might gain up to some tenths of an eV by relaxing. With self-interaction taken out, the study in r²SCAN traps a hole 1.55 eV from the valence-band top, at a charge of 0. Methods can differ by half an eV or more on such a carrier, even on one structure.", "No starting structure put a second hole into the first one's distortion, so a state with two may lie lower than any here, which would deepen its level or add one.", "HSE06 often makes so wide a gap too narrow, by a few tenths of an eV or, in the widest, by over 2 eV, so levels may lie further from one edge or both than is given, and one just inside the true gap may be missed.", "The remaining notes are on the crystal's structure and ground state.", "The crystal lies 14 meV per atom above another structure of this formula, one from the Materials Project in space group P6_3/mmc."]}, "run_times": {"this_property": ["Our DFT code, r²SCAN single point (12 atoms, 150 k-points): 6 s on 4 vCPUs (AMD EPYC).", "Our DFT code, HSE06 single point (12 atoms, 150 k-points): 11 s on 16 vCPUs (AMD EPYC).", "Our DFT code, r²SCAN single point with band energies (12 atoms, 288 k-points, bands at 4 k-points): 7 s on 4 vCPUs (AMD EPYC).", "Our DFT code, r²SCAN DFPT Γ-point phonons, permittivity and Born charges with their ground state (12 atoms, 150 k-points, further k-points of its own for the field's response): 25 s on 16 vCPUs (AMD EPYC).", "pydefect, finite-size charge corrections, 27 runs: 2 to 3 s each on 4 vCPUs, summing to 56 s.", "Its runs, timed or not, include those on the perfect crystal, and the semilocal search for the defect's structures."]}}